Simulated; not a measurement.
{"formula": "Na2CaCeSe4", "space_group": "P2/m", "property": "electric field gradients and quadrupole couplings", "method": {"name": "r²SCAN+rVV10", "program": "dft", "known_error": "In our tests on 74 crystals, 83 quadrupole couplings of various elements lay typically 10% from the measured ones, and within 25% four times in five, though small ones can be far off."}, "notes": ["The gradients are for atoms at rest. Vzz is the tensor's principal value of largest size. A coupling is the size of eQVzz/h, for the isotope's tabulated quadrupole moment Q (Stone, IAEA, INDC(NDS)-0833, 2021). A site's number counts its element's sites in the structure's order.", "Spin–orbit coupling is left out, which can move the gradients at and beside Ce. In our tests it moved some heavy elements' by next to nothing, and Bi's in Bi₂Se₃ by over half.", "The remaining notes are on the crystal's structure and ground state.", "r²SCAN leaves the 4f electron of trivalent Ce at the Fermi level, which can make an insulator a metal. A partly filled 4f shell has several states in r²SCAN, and a calculation can end in one that is up to 0.1 eV per atom above the lowest."], "caution": "Some of these results are doubtful; see the notes after them.", "structure": {"cell": {"a": 7.215, "b": 4.22, "c": 7.218, "beta": 109.27}, "sites": [["Na", "1a", 0, 0, 0], ["Na", "1e", 0.5, 0.5, 0], ["Ca", "1f", 0, 0.5, 0.5], ["Ce", "1g", 0.5, 0, 0.5], ["Se", "2m", 0.2555, 0, 0.7338], ["Se", "2n", 0.2627, 0.5, 0.2651]], "relaxed_in": "r²SCAN+rVV10", "starting_structure": "a calculated one from the Alexandria database"}, "values": {"sites": {"Na1": {"Vzz_1e21_V_per_m2": -0.104, "asymmetry": 0.98, "isotope": "23Na", "quadrupole_coupling_size_MHz": 0.26, "highest_NQR_line_MHz": 0.15}, "Na2": {"Vzz_1e21_V_per_m2": 0.127, "asymmetry": 0.81, "Vzz_axis": "at 44° to its shortest bond (to Se)", "isotope": "23Na", "quadrupole_coupling_size_MHz": 0.319, "highest_NQR_line_MHz": 0.176}, "Ca": {"Vzz_1e21_V_per_m2": 0.67, "asymmetry": 0.11, "isotope": "43Ca", "quadrupole_coupling_size_MHz": 0.656, "highest_NQR_line_MHz": 0.14}, "Ce": {"Vzz_1e21_V_per_m2": -6.8, "asymmetry": 0.91}, "Se1": {"Vzz_1e21_V_per_m2": 1.94, "asymmetry": 0.33}, "Se2": {"Vzz_1e21_V_per_m2": -3.33, "asymmetry": 0.12}}}, "ground_state": {"method": "r²SCAN+rVV10", "program": "dft", "energy_above_hull_meV_per_atom": 11, "magnetic_order": "none"}, "notes_on_the_results": {"notes": ["Where the asymmetry is near 1, Vzz's sign and axis say little.", "The remaining notes are on the crystal's structure and ground state.", "At its size, the gap in r²SCAN+rVV10 is typically 20 to 40% too narrow, by our tests, and can be under half the real one.", "Its Ce comes out tetravalent, with no moment, which is doubtful in a compound without N, O, F or Cl: in our tests Ce was trivalent in all 30 such compounds that had a gap and a measured structure, though most of their formulas ask for that. So the real crystal, if it exists, may have moments on Ce, and then a narrower gap or none, whatever the method's usual error."]}, "run_times": {"this_property": ["r²SCAN+rVV10 single point with electric field gradients (8 atoms, 200 k-points): 25 s on 4 vCPUs (AMD EPYC)."]}}